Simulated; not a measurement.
{"formula": "LiBaScS3", "space_group": "Cmcm", "property": "relaxed structure and formation energy", "method": {"name": "r²SCAN", "program": "dft", "known_error": "On compounds other than oxides and halides in our tests, it missed measured formation enthalpies by 0.06 eV per atom and volumes by 1.6% on average. Its competing phases and elements may have used any of our builds. Put on one zero, their energies agreed within 0.13 meV per atom in nine of ten, but about one magnetic run in fifty ended in another state."}, "notes": ["A learned potential took the relaxation's first steps, and DFT finished it. No distortion of lower symmetry was looked for, except any that an order of spins or orbitals brings, so the crystal may be unstable against one.", "The hull is built from a list of measured and predicted phases of these elements, in the same method. Most of those were relaxed by a learned potential and then loosely by DFT, which in a few left the potential's cell as it was.", "In our tests the cohesive energies of 22 transition metals missed by 0.4 eV per atom on average, and a compound carries its elements' errors in proportion.", "A label such as S1 counts that element's sites, in the structure's order.", "Our list of phases has no other structure of this formula, so none was compared.", "The gap in r²SCAN is typically 20 to 30% too narrow, by our tests."], "values": {"formation_energy_eV_per_atom": -2.155, "energy_above_hull_meV_per_atom": 3, "cohesive_energy_eV_per_atom": 4.91, "band_gap_eV": 1.82, "gap_is_direct": false, "least_direct_gap_eV": 2.06, "density_g_per_cm3": 3.63, "volume_Å3_per_atom": 21.75, "magnetic_order": "none", "dimensions_of_bonding": 3, "is_polar": false, "nearest_neighbours_Å": {"Li–S": 2.33, "Sc–S": 2.59, "Ba–S": 3.15}, "neighbours": {"Li": "4 S at 2.33 Å [LiS₄ tetrahedron, angles 107 to 117°]", "Ba": "8 S (2 at 3.15, 4 at 3.28 and 2 at 3.36 Å)", "Sc": "6 S (2 at 2.59 and 4 at 2.65 Å) [ScS₆ octahedron, angles 83 to 97°]", "S1": "2 Li at 2.33 Å (117° apart), 2 Sc at 2.59 Å and 2 Ba at 3.15 Å", "S2": "1 Li at 2.33 Å, 2 Sc at 2.65 Å and 3 Ba (2 at 3.28 and 1 at 3.36 Å)"}, "shortest_distances_of_other_pairs_Å": {"Li–Sc": 3.18, "Li–Ba": 3.62, "Li–Li": 3.97, "Ba–Ba": 3.97, "Sc–Sc": 3.97}, "lowest_mixture_of_other_formulas": [{"formula": "LiScS2", "space_group": "R-3m", "share_of_atoms": 0.667, "formation_energy_eV_per_atom": -2.023, "structure_is_from": "the Materials Project"}, {"formula": "BaS", "space_group": "Fm-3m", "share_of_atoms": 0.333, "formation_energy_eV_per_atom": -2.428, "structure_is_from": "the Materials Project"}], "energy_above_that_mixture_meV_per_atom": 3}, "structure": {"cell": {"a": 3.965, "b": 13.385, "c": 9.836}, "sites": [["Li", "4c", 0, 0.4702, 0.25], ["Ba", "4c", 0, 0.7442, 0.25], ["Sc", "4a", 0, 0, 0], ["S", "4c", 0, 0.0616, 0.25], ["S", "8f", 0, 0.374, 0.0519]], "relaxed_in": "r²SCAN", "before_relaxation": {"source": "a calculated one, made by putting other elements into a structure from the Materials Project or the Crystallography Open Database and relaxing it with the learned potential PET-OMat", "space_group": "Cmcm", "cell": {"a": 3.971, "b": 13.528, "c": 9.879}, "sites": [["Li", "4c", 0, 0.4713, 0.25], ["Ba", "4c", 0, 0.7444, 0.25], ["Sc", "4a", 0, 0, 0], ["S", "4c", 0, 0.0623, 0.25], ["S", "8f", 0, 0.3748, 0.0523]]}}, "notes_on_the_results": {"notes": ["Through its 4 S, Li shares edges with 3 Ba and 4 Sc, and corners with 2 Li (Li–S–Li 117°) and 4 Ba. Through its 8 S, Ba shares faces with 2 Ba, edges with 3 Li, 4 Ba and 6 Sc, and corners with 4 Li and 4 Sc. Through its 6 S, Sc shares edges with 4 Li, 6 Ba and 2 Sc, and corners with 4 Ba and 2 Sc (Sc–S–Sc 143°).", "The formation energy is relative to bcc Li, bcc Ba, hcp Sc (ferromagnetic in r²SCAN, unlike the real metal; the moments lower that metal by about 40 meV per Sc atom) and orthorhombic S₈.", "The relaxed crystal is itself among the listed phases, one from OQMD.", "No moments survive from a start with parallel spins.", "The band gap is indirect, from Γ to the zone-boundary point k = (0, 1, 0). The least direct gap lies at the zone-boundary point k = (0, 1, 0). Here k is in the reciprocal axes of the conventional cell."]}, "run_times": {"relaxation_and_ground_state": ["The learned potential PET-MAD, first guess at the structure, which DFT may not use (12 atoms): 12 s on 4 vCPUs (Intel Xeon).", "r²SCAN single point, 2 runs (12 atoms): 8 s (48 k-points, spin-polarised) and 17 s (160 k-points) on 4 vCPUs.", "r²SCAN relaxation (12 atoms, 48 k-points, 4 steps): 15 s on 4 vCPUs (Intel Xeon).", "r²SCAN single point with band energies (12 atoms, 48 k-points, bands at 86 k-points): 7 s on 16 vCPUs (Intel Xeon).", "r²SCAN single point with band energies (12 atoms, 48 k-points, bands at 30 k-points): 16 s on 4 vCPUs (Intel Xeon).", "Together these used 6.4 vCPU-minutes."]}}